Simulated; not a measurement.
{"formula": "SrPd3Ga9", "space_group": "C2/m", "property": "electric field gradients and quadrupole couplings", "method": {"name": "r²SCAN", "program": "our DFT code", "known_error": "In our tests on 74 crystals, 83 quadrupole couplings of various elements lay typically 10% from the measured ones, and within 25% four times in five, though small ones can be far off."}, "notes": ["The gradients are for atoms at rest. Vzz is the tensor's principal value of largest size. A coupling is the size of eQVzz/h, for the isotope's tabulated quadrupole moment Q (Stone, IAEA, INDC(NDS)-0833, 2021). A site's number counts its element's sites in the structure's order."], "caution": "Some of these results are doubtful; see the notes after them.", "structure": {"cell": {"a": 5.475, "b": 12.702, "c": 6.896, "beta": 111.93}, "sites": [["Sr", "2a", 0, 0, 0], ["Pd", "2d", 0, 0.5, 0.5], ["Pd", "4e", 0.25, 0.25, 0], ["Ga", "2c", 0, 0, 0.5], ["Ga", "8j", 0.1025, 0.3899, 0.2148], ["Ga", "8j", 0.1797, 0.1797, 0.3479]], "relaxed_in": "r²SCAN", "starting_structure": "a calculated one from the Alexandria database"}, "values": {"sites": {"Sr": {"Vzz_1e21_V_per_m2": -2.29, "asymmetry": 0.29, "isotope": "87Sr", "quadrupole_coupling_size_MHz": 16.9, "highest_NQR_line_MHz": 2.79}, "Pd1": {"Vzz_1e21_V_per_m2": -2.5, "asymmetry": 0.66, "isotope": "105Pd", "quadrupole_coupling_size_MHz": 40.0, "highest_NQR_line_MHz": 11.2}, "Pd2": {"Vzz_1e21_V_per_m2": -4.66, "asymmetry": 0.24, "isotope": "105Pd", "quadrupole_coupling_size_MHz": 74.4, "highest_NQR_line_MHz": 22.1}, "Ga1": {"Vzz_1e21_V_per_m2": -2.26, "asymmetry": 0.17, "Vzz_axis": "at 76° to its shortest bond (to Ga)", "isotope": "69Ga", "quadrupole_coupling_size_MHz": 9.35, "highest_NQR_line_MHz": 4.7}, "Ga2": {"Vzz_1e21_V_per_m2": 5.36, "asymmetry": 0.67, "Vzz_axis": "at 84° to its shortest bond (to Pd)", "isotope": "69Ga", "quadrupole_coupling_size_MHz": 22.2, "highest_NQR_line_MHz": 11.9}, "Ga3": {"Vzz_1e21_V_per_m2": 6.15, "asymmetry": 0.78, "Vzz_axis": "at 86° to its shortest bond (to Ga)", "isotope": "69Ga", "quadrupole_coupling_size_MHz": 25.4, "highest_NQR_line_MHz": 13.9}}}, "ground_state": {"method": "r²SCAN", "program": "our DFT code", "energy_above_hull_meV_per_atom": 111, "magnetic_order": "none"}, "notes_on_the_results": {"notes": ["By Löwdin's projections, Ga1's p orbital along the axis of Vzz holds 0.75 electrons, and the two across it 0.66 each on average; Ga2's p orbital along the axis of Vzz holds 0.61 electrons, and the two across it 0.73 each on average; Ga3's p orbital along the axis of Vzz holds 0.56 electrons, and the two across it 0.71 each on average. These counts move charge from anions to cations, so they compare only between sites with like neighbours, and to about 0.03 electron. In our tests an imbalance of under 0.2 electron followed the gradient poorly.", "The gradient at Pd1 and Pd2 is what is left of large parts that cancel. In our repeats of gradients over 0.3 × 10²¹ V/m² that passed our other checks, our DFT code's and VASP's sizes differed by over a quarter at 3 of 36 sites of Pd and 12 of 55 of Pt.", "At Sr, Pd1 and Pd2, a coarser mesh of k-points may change the gradient by up to a quarter, or by 0.04 × 10²¹ V/m² where it is small."]}, "run_times": {"this_property": ["Our DFT code, r²SCAN single point with electric field gradients, 2 runs (13 atoms): 32 s (384 k-points) and 38 s (900 k-points) on 16 vCPUs (Intel Xeon).", "Our DFT code, r²SCAN single point (13 atoms, 384 k-points): 31 s on 16 vCPUs (Intel Xeon).", "Together these used 27 vCPU-minutes."]}}